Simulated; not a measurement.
{"formula": "C10H10F6N2O4", "space_group": "P2_1/c", "property": "band gap", "method": {"name": "HSE06, without phonons or spin–orbit coupling, but for the values that name the coupling", "program": "dft", "known_error": "In our tests on crystals of molecules or rare-gas atoms, HSE06's gap was 2 to 4.6 eV narrower than our G₀W₀'s and 3.8 narrower than one measured band gap, though 0.3 above one edge of absorption."}, "notes": ["Coordinates of k are in the reciprocal axes of the conventional cell."], "structure": {"cell": {"a": 5.934, "b": 15.772, "c": 6.997, "beta": 101.01}, "sites": [["C", "4e", 0.0025, 0.0784, 0.4161], ["C", "4e", 0.1553, 0.5619, 0.9658], ["C", "4e", 0.1578, 0.0175, 0.3805], ["C", "4e", 0.429, 0.134, 0.9342], ["C", "4e", 0.4414, 0.7184, 0.5807], ["H", "4e", 0.0827, 0.7064, 0.101], ["H", "4e", 0.0814, 0.6636, 0.3156], ["H", "4e", 0.1708, 0.1845, 0.3329], ["H", "4e", 0.2767, 0.6103, 0.9426], ["H", "4e", 0.2816, 0.0319, 0.2896], ["O", "4e", 0.2283, 0.7142, 0.5215], ["O", "4e", 0.4453, 0.2207, 0.341], ["N", "4e", 0.0048, 0.1618, 0.3288], ["F", "4e", 0.2127, 0.146, 0.9593], ["F", "4e", 0.4171, 0.0907, 0.7659], ["F", "4e", 0.4644, 0.584, 0.4219]], "relaxed_in": "r²SCAN+rVV10", "starting_structure": "a measured one from the Crystallography Open Database"}, "values": {"band_gap_eV": 5.73, "gap_type": "indirect, but nearly direct", "valence_top_at": "Γ", "conduction_bottom_at": "zone-boundary point k = (0.5, 0, 0)", "least_direct_gap_eV": 5.75, "least_direct_gap_at": "Γ", "band_gap_with_spin_orbit_eV": 5.73}, "ground_state": {"method": "r²SCAN+rVV10", "program": "dft", "energy_above_hull_meV_per_atom": 212, "band_gap_eV": 4.78, "magnetic_order": "none"}, "notes_on_the_results": {"notes": ["Spin–orbit coupling doesn't change the gap in r²SCAN on this structure, and so is taken not to change HSE06's.", "The remaining notes are on the crystal's structure and ground state.", "Its volume ends 5% smaller than in the measured structure from which it began. The calculation leaves out thermal and zero-point expansion."]}, "run_times": {"this_property": ["HSE06 single point with band energies (64 atoms, 10 k-points, bands at 10 k-points): 85 s on 16 vCPUs (Intel Xeon).", "r²SCAN single point, 2 runs (64 atoms): 9 s (16 k-points) and 16 s (72 k-points) on 16 vCPUs.", "r²SCAN single point with band energies, 2 runs (64 atoms, 16 k-points): 28 s (bands at 54 k-points) and 38 s (bands at 47 k-points) on 16 vCPUs (Intel Xeon).", "r²SCAN+SOC single point with band energies (64 atoms, 16 k-points, with a search for the band edges over many further k-points): 74 s on 16 vCPUs (Intel Xeon).", "Together these used 67 vCPU-minutes.", "Of these, the runs added for a study of the band edges with spin–orbit coupling (methods run: r²SCAN, r²SCAN+SOC) used 44 vCPU-minutes.", "A calculation may also rest on runs that weren't added for it."]}}